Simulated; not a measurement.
{"formula": "Rb9O2", "space_group": "P2_1/m", "property": "relaxed structure and formation energy", "method": {"name": "r²SCAN+rVV10", "program": "dft", "known_error": "On crystals of molecules or chains in our tests, it missed measured formation enthalpies by 0.07 eV per atom and volumes by 3% on average. Its competing phases and elements may have used any of our builds. Put on one zero, their energies agreed within 0.13 meV per atom in nine of ten, but about one magnetic run in fifty ended in another state."}, "notes": ["The hull is built from a list of measured and predicted phases of these elements, in the same method. Most of those were relaxed by a learned potential and then loosely by DFT, which in a few left the potential's cell as it was.", "The states at the Fermi level are averaged over about 0.1 eV.", "The cohesive energy is relative to free atoms, and not to free molecules.", "A label such as Rb1 counts that element's sites, in the structure's order.", "The formation energy is relative to bcc Rb and O₂ molecules.", "Our list of phases has no other structure of this formula, so none was compared.", "Without a U, r²SCAN+rVV10 can turn an insulating salt or complex with moments into a metal."], "caution": "Some of these results are doubtful; see the notes after them.", "structure": {"cell": {"a": 8.304, "b": 14.009, "c": 11.671, "beta": 105.3}, "sites": [["Rb", "2e", 0.0265, 0.25, 0.3908], ["Rb", "2e", 0.1536, 0.25, 0.986], ["Rb", "2e", 0.5633, 0.25, 0.6454], ["Rb", "4f", 0.0613, 0.6237, 0.3228], ["Rb", "4f", 0.2734, 0.611, 0.0506], ["Rb", "4f", 0.3914, 0.6107, 0.6428], ["O", "2e", 0.7775, 0.25, 0.4976], ["O", "2e", 0.8451, 0.25, 0.835]], "relaxed_in": "r²SCAN+rVV10", "before_relaxation": {"source": "a measured one from the Crystallography Open Database", "space_group": "P2_1/m", "cell": {"a": 8.351, "b": 14.023, "c": 11.685, "beta": 104.51}, "sites": [["Rb", "2e", 0.0274, 0.25, 0.3953], ["Rb", "2e", 0.1459, 0.25, 0.9965], ["Rb", "2e", 0.565, 0.25, 0.6542], ["Rb", "4f", 0.061, 0.6236, 0.3159], ["Rb", "4f", 0.277, 0.6097, 0.043], ["Rb", "4f", 0.3886, 0.61, 0.6361], ["O", "2e", 0.7816, 0.25, 0.5002], ["O", "2e", 0.8432, 0.25, 0.843]]}}, "values": {"formation_energy_eV_per_atom": -0.629, "energy_above_hull_meV_per_atom": 0, "cohesive_energy_eV_per_atom": 1.83, "band_gap_eV": 0.0, "states_at_fermi_level_per_eV_per_atom": 0.35, "unenhanced_sommerfeld_coefficient_mJ_per_K2_per_mol_of_atoms": 0.82, "density_g_per_cm3": 2.03, "volume_Å3_per_atom": 59.53, "magnetic_order": "ferromagnetic", "kind_of_order_is_decided_in_this_method": false, "net_moment_μB_per_formula_unit": 0.32, "dimensions_of_bonding": 0, "is_polar": false, "nearest_neighbours_Å": {"Rb–O": 2.68}, "neighbours": {"Rb1, Rb2, Rb5 and Rb6": "1 O at 2.68 to 2.70 Å", "Rb3 and Rb4": "2 O at 2.76 to 2.81 Å (86 to 87° apart)", "O1 and O2": "6 Rb at 2.68 to 2.81 Å [ORb₆ octahedron, angles 78 to 95°]"}, "shortest_distances_of_other_pairs_Å": {"Rb–Rb": 3.52}, "lowest_mixture_of_other_formulas": [{"formula": "Rb2O", "space_group": "Fm-3m", "share_of_atoms": 0.545, "formation_energy_eV_per_atom": -1.123, "structure_is_from": "the Materials Project"}, {"formula": "Rb", "share_of_atoms": 0.455}], "energy_above_that_mixture_meV_per_atom": -17}, "measured": ["Measured at an unlisted temperature: a = 8.351 Å, b = 14.023 Å, c = 11.685 Å and β = 104.51° (Simon, Zeitschrift für anorganische und allgemeine Chemie 431, 5, 1977; COD 1528075). The relaxed volume is 1.1% smaller. In the measured cell, the relaxed fractional coordinates put every atom within 0.16 Å of its measured place.", "Measured: density 2.009 g/cm³ (single crystal).", "Measured: volume 60.22 Å³/atom (diffraction)."], "notes_on_the_results": {"notes": ["DFT reaches this structure both by itself and after a learned potential has taken the relaxation's first steps. No distortion of lower symmetry was looked for, except any that an order of spins or orbitals brings, so the crystal may be unstable against one.", "The strongest bonds, judged by their lengths, form separate Rb₉O₂ groups, and the shortest contact between those is Rb–Rb at 4.66 Å.", "The magnetic order is undecided, since no order with opposed spins was tried. DFT often gives a metal weak moments that the real one lacks, so this one's may not be real."]}, "run_times": {"relaxation_and_ground_state": ["The learned potential PET-MAD, first guess at the structure, which DFT may not use (22 atoms): 19 s on 4 vCPUs (AMD EPYC).", "r²SCAN+rVV10 single point, 5 runs (22 atoms): from 7 s (36 k-points, light settings) to 3.0 min (36 k-points, spin-polarised, light settings) on 16 vCPUs, summing to 6.2 min.", "r²SCAN+rVV10 relaxation, 4 runs (22 atoms): from 74 s (12 k-points, spin-polarised, 4 steps) to 4.3 min (72 k-points, spin-polarised, 2 steps) on 16 vCPUs (Intel Xeon), summing to 11 min.", "r²SCAN+rVV10 single point with band energies (22 atoms, 72 k-points, bands at 75 k-points, spin-polarised): 3.0 min on 16 vCPUs (AMD EPYC).", "Together these used 5.3 vCPU-hours."]}}